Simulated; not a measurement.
{"formula": "BaSrSi4O4N4", "space_group": "P1", "property": "Bader charges", "method": {"name": "r²SCAN, with Bader's analysis of the density", "program": "our DFT code", "known_error": "In our tests on over 100 crystals, our DFT code's and VASP's mean charges of an element differed by 0.01 e in the median, and by about 0.3 e at most, in perchlorates, where our DFT code's match a calculation with all the electrons."}, "notes": ["A Bader charge is not an oxidation state: in a salt it's usually smaller, and in an alloy it also counts how the atoms share the space.", "Our own script averages the atoms' charges, and gives any maximum of the density on a bond between two like atoms of a non-metal or metalloid to those atoms.", "The remaining notes are on the crystal's structure and ground state.", "The gap in r²SCAN is typically 20 to 30% too narrow, by our tests."], "caution": "The crystal's structure or ground state is in some doubt; see the notes after the results.", "structure": {"cell": {"a": 7.283, "b": 7.281, "c": 7.294, "alpha": 80.98, "beta": 81.03, "gamma": 82.16}, "sites": [["Ba", "1a", 0, 0, 0], ["Ba", "1a", 0.0081, 0.526, 0.8889], ["Sr", "1a", 0.4782, 0.4914, 1.0126], ["Sr", "1a", 0.5345, 1.0339, 0.8734], ["Si", "1a", 0.0693, 0.6303, 0.3527], ["Si", "1a", 0.1617, 0.2331, 0.3441], ["Si", "1a", 0.2897, 0.8587, 0.5498], ["Si", "1a", 0.3885, 0.4518, 0.5448], ["Si", "1a", 0.5637, 1.132, 0.3441], ["Si", "1a", 0.66, 0.7304, 0.3351], ["Si", "1a", 0.7842, 0.3558, 0.5467], ["Si", "1a", 0.8862, 0.9523, 0.5334], ["O", "1a", 0.1688, 0.6596, 0.139], ["O", "1a", 0.1863, 0.2227, 0.1225], ["O", "1a", 0.3134, 0.8455, 0.7685], ["O", "1a", 0.3607, 0.3574, 0.7606], ["O", "1a", 0.6469, 0.1699, 0.1257], ["O", "1a", 0.6762, 0.7088, 0.1154], ["O", "1a", 0.7935, 0.3254, 0.7691], ["O", "1a", 0.8452, 0.8632, 0.7496], ["N", "1a", -0.0079, 0.4109, 0.4105], ["N", "1a", 0.1082, 1.0255, 0.4835], ["N", "1a", 0.2238, 0.6466, 0.5089], ["N", "1a", 0.371, 0.2941, 0.3934], ["N", "1a", 0.4919, 0.91, 0.4003], ["N", "1a", 0.6081, 0.5276, 0.4828], ["N", "1a", 0.7266, 0.1476, 0.4898], ["N", "1a", 0.8725, 0.7932, 0.3818]], "relaxed_in": "r²SCAN", "starting_structure": "a calculated one from the Materials Project"}, "values": {"mean_charges_e": {"Ba": 1.62, "Sr": 1.66, "Si": 3.23, "O": -1.63, "N": -2.42}, "mean_basin_volumes_Å3": {"Ba": 24.3, "Sr": 18.0, "Si": 3.0, "O": 16.9, "N": 16.3}}, "ground_state": {"method": "r²SCAN", "program": "our DFT code", "energy_above_hull_meV_per_atom": 2, "magnetic_order": "none"}, "notes_on_the_results": {"notes": ["The remaining notes are on the crystal's structure and ground state.", "The crystal's relaxation moved far from the starting structure."]}, "run_times": {"this_property": ["Our DFT code, r²SCAN single point with Bader charges (28 atoms, 120 k-points): 37 s on 16 vCPUs (AMD EPYC)."]}}